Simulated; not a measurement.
{"film": "Mo", "face": "Mo(110)", "precursor": "MoO2F2", "co_reactants": ["HCHO"], "about": "A calculated cycle of thermal atomic layer deposition (ALD), in growth on one face of the film itself, so it says nothing of nucleation on another material. Its values are calculated, and use a measurement only where they say so. The precursor and the process may never have been tried, and volatility wasn't calculated. * marks an adsorbed species, (g) a gas and (s) a solid. Formulas show which atoms are joined, and no multiple bonds.", "caveat": "In rev-vdW-DF2's tests of this slab with Cl, CO and an adatom, a finer k-mesh than the energies' moved an energy of adsorption by up to 0.03 eV (1.5%), a wider cell (where the site was the same) by 0.02 eV (0.8%), and more held layers by 0.02 eV (0.9%), where the percentages are of those energies' mean size.", "series": ["Thermal ALD on Mo(110) with HCHO, in which the metal's precursor changes", "Thermal ALD on Mo(110) from MoO2F2, in which the co-reactant changes", "Thermal ALD from MoO2F2 and HCHO, in which the film or its face changes"], "conditions": "MoO2F2 at 10 Pa for 2 s, then HCHO at 100 Pa for 10 s, each followed by 5 s in vacuum.", "method": {"slab": "The slab was cut from the crystal at rev-vdW-DF2's lattice (a = 3.149 Å), and is 6.7 Å thick, with its lowest 50% of atoms held.", "dft": "Plane-wave PAW DFT in our DFT code. Each adsorbed fragment and each step was calculated alone on a slab about 11 to 14 Å wide. Learned potentials proposed poses and paths, and rev-vdW-DF2 gave the structures and the adsorbates' harmonic vibrations. r²SCAN+rVV10, optB88-vdW and RPBE are single points on those. optB88-vdW is close kin to rev-vdW-DF2, so their agreement shows little. RPBE has no dispersion, and can leave a molecule unbound on those structures, which acts as a false barrier to its landing, so its kinetics means little for bulky precursors.", "network": "The steps were listed by rule: the loss of each ligand, the scissions of small fragments, chosen transfers of H and of ligands, and the ways to volatile products. A step outside that list may be faster. A metal complex or silane that any of our cycles doses is taken only in the pose in which it lands, even where a step makes it on the face. Some have a form that is lower by 0.2 to about 2 eV, so such a step can be far too slow. No step here joins C* to C2*, which can matter. ", "rates": "Harmonic transition-state theory, on the adsorbates' own modes less a saddle's lowest, with those under 50 cm⁻¹ raised to that, and ideal gases with their full entropy. There's no tunnelling, and equivalent paths count once. Diffusion and a molecule's landing in its adsorbed state are assumed to have no barrier. An atom joins or leaves a solid, with no barrier, as a bare adatom. On a flat face a lone one usually lies well above the solid, so the last ligand may leave more easily at a real step or island. A metal atom can also do so with one of the face's O, as at a kink, and in a further run with one halogen. Either can give etching, which may or may not be real. Where DFT's layers of a compound film's own elements, or of Al or Zn, gather into islands, atoms also pass straight between those and the solids, which can speed etching as well as growth, though a step's values are a lone adatom's. Other atoms first have to leave theirs.", "simulation": "Our own mean-field rate equations, with 15 sites a nm² and nothing fitted to measurements, ran from the clean face for up to 100 cycles. Residues can go on building up for thousands, so even a growth that isn't marked as still changing may later fall, or stop. By-products never return, one with a metal, Si or B but no C or H leaves no faster than its vapour pressure in that functional allows (where it isn't also a reactant, and the calculated solids and 100 Pa of O2 can make it up; RPBE's is often many powers of ten above the others', and can give false etching), and the face keeps its structure. In a cycle, residues stay on top and block the face, and a solid that their chemical potentials favour is only noted. The precursor was also run by itself, on the steps that all its cycles on this face share, and once more with its metal's carbides, nitrides, oxides and phosphides free to grow and one atomic layer of the film within reach. Any carbon of its own can also become graphite, with no barrier, in a third such run, and in no other. In those three its own O, and its N except on a nitride, are crowded as its other fragments are. No other solid has a surface of its own, so the model can miss the growth of an oxide that ends a real window. The cycles ended sooner only where they repeated exactly, or were very slow to integrate. Any others are marked as still changing if their deposit varied by over 5% plus 0.005 atoms a nm² in the last 30, unless they swing. A swing's mean can depend on the time steps. Bare foreign adatoms that are under 1e-20 a site name no solid, unless the face also holds islands of them, or bare carbon chains.", "crowding": "A fragment's binding weakens as in DFT's layers of it, or of one with the same two or more atoms other than H, and steeply beyond the densest, which a small cell can make too sharp for a large ligand. Any other, and NH3, is raised by the layer's spreading pressure times its van der Waals footprint, and if it's volatile by at most its binding. Any attraction in DFT's layers is left out, unless single atoms gather into islands. A gas with a calculated vapour pressure counts as volatile above 1e-4 Pa, a sharp switch that can itself start or stop the growth. Only this cycle's own layers lend their curves, so another cycle on this face may crowd the same fragment differently. A molecule that may lie on top of the layer takes almost no room, so one that evaporates slowly can pile up past a layer. A metal complex's saddle is raised as its reactants are, and any other by the mean of its two sides. There are no hydrogen bonds between unlike species, so NH3 and H2O are hindered too much. In 5678 of our rev-vdW-DF2 calculations of a fragment or a saddle in a layer of another, made after this rule was chosen, the mean rise was 0.52 eV, and 0.80 eV by this rule, whose mean error was 0.50 eV (77% of the rises' mean size). 40% of those layers were of O, CO, Cl or F, and 75% on pure metals. A full layer can jam, since a step's products need their whole size in it, which can give a false lack of growth. Growth can be very sensitive to those sizes: making one residue 7% smaller cut one cycle's a hundredfold, and giving fragments that differ only in H their own sizes, in place of one, moved some onsets by over 200 K, in several functionals alike. The model also assumes that H crowds only H, that bare metal atoms crowd only each other, that a co-reactant's own O, N, halogen, Si, B, Al or Zn species crowd only each other (but for O beside a halide or oxide precursor), and that all the rest crowd each other. In DFT's layers those groups do crowd each other. The assumption stands in for a real layer's defects and for reactions on top of it, so the groups' amounts can add up to more than a real face holds. One further run has a single group."}, "checks_against_measurements": ["This model missed our pass mark against published processes (70% of each outcome right, and temperatures within 50 K, better than guessing their median and 75% in order). So did an earlier version, whose cases guided its changes. It ran at its own doses, on flat faces, and is fitted to no case, but wasn't built blind to any. Growth counted, self-limited or not, at any temperature that the paper tried, unless one foreign solid stayed favoured. The figures are rev-vdW-DF2's. Its new cases are too few for a pass. Of 6 processes that grew the metal, it grew it in 3, but all of those are just old cases with one more dose. In 6 that grew an oxide or a nitride, it grew no metal, but nothing else either. For 7 precursors, its temperatures of decomposition were a mean 219 K from the published ones (42% of the absolute temperature; +162 K with its sign), or 120 K (23%; +40 K) if their carbon can become graphite, against 85 K for guessing their median. Many of the published ones are only upper bounds, and one is disputed. On the old cases, which are no test of the changes, it grew the metal in 19 of the 24 that did (RPBE in 4, and rev-vdW-DF2 in 2 if every adsorbate crowds every other), and wrongly in 3 of the 11 that didn't. It was off by 78 K (16%; +58 K) in 18 lowest reported temperatures of growth, against 47 K for guessing, and by 267 K (50%; +255 K) in 8 of decomposition, or 126 K (24%; +37 K) with graphite, against 86 K. Temperatures outside 50 to 650 °C count as those ends, and without graphite 9 of the 15 precursors didn't decompose below 650 °C. Most of the processes that grew the metal burn the ligands of Ru, Rh or Ir, and none confirms the model's growth from a chloride, or of a silicide or an aluminide.", "Against the tabulated enthalpies of 26 whole reactions of 12 precursors (halides, carbonyls and RuO₄), for each molecule of precursor, the mean absolute error was 1.57 eV (47% of the mean size) in rev-vdW-DF2, 1.59 (47%) in r²SCAN+rVV10, 1.94 (57%) in optB88-vdW and 1.76 (52%) in RPBE. Every one was too far uphill in every method, so the methods' spread doesn't show this error. VASP repeated three of them in all but RPBE, and was a further 0.05 to 0.36 eV uphill (2% to 13% of the error). In rev-vdW-DF2, 93 differences between them of over 0.3 eV (5.1 on average) were 15% off, and 95% had the right sign. So rev-vdW-DF2 missed our pass mark (0.5 eV and 15%). For 3 that burn two precursors' ligands, the mean absolute error was 5.53 eV (8.9% of the mean size) in rev-vdW-DF2, 4.46 (7.1%) in r²SCAN+rVV10, 5.67 (9.1%) in optB88-vdW and 4.88 (7.8%) in RPBE. So rev-vdW-DF2 missed our pass mark (the same).", "Against 15 barriers of small molecules on Ru, Rh, Ir and NiAl, derived from measurements (three are those of functionals that match molecular beams, one of them RPBE), the mean absolute error was 0.41 eV (46% of the mean size) in rev-vdW-DF2, 0.50 (55%) in r²SCAN+rVV10, 0.35 (39%) in optB88-vdW and 0.16 (18%) in RPBE. On average rev-vdW-DF2 put the 7 from the gas 0.56 eV (77%) too low, the 5 splittings on the surface 0.29 eV (31%) too low and the 3 recombinations 0.28 eV (22%) too high. In rev-vdW-DF2, 29 differences between them of over 0.2 eV (0.87 on average) were 58% off, and 86% had the right sign. So rev-vdW-DF2 missed our pass mark (0.2 eV and 25%, with differences under 50% off and 85% right in sign). RPBE met it. Trends between faces are barely tested. No measured case had a halogen, a precursor or a large ligand, or was on Mo or a silicide.", "Against 9 binding energies of H, O and small molecules on Ru, Rh and Ir, derived from measurements, the mean absolute error was 0.33 eV (29% of the mean size) in rev-vdW-DF2, 0.49 (43%) in r²SCAN+rVV10, 0.33 (29%) in optB88-vdW and 0.29 (25%) in RPBE. In rev-vdW-DF2, all of them were too strong. RPBE's error is mostly that of NH₃ and two alkanes, which it binds too weakly or not at all. In rev-vdW-DF2, 7 differences between them of over 0.2 eV (0.61 on average) were 25% off, and 100% had the right sign. So rev-vdW-DF2 missed our pass mark (0.2 eV and 25%, with differences under 50% off and 85% right in sign). Trends between faces are barely tested. No measured case had a halogen, a precursor or a large ligand, or was on Mo or a compound."], "this_network": {"fragments": 65, "steps": {"with a saddle": 115, "with no saddle on their lowest proposed path": 2, "with an estimated top": 4, "dropped, since a fragment of theirs falls apart by itself": 1}, "layers": 11}, "how_steps_are_given": "Each functional's list is the reaction energy and the barrier (electronic, in eV), and log10 of the rate constant per second at 200, 300 and 400 °C. All are for the bare face, and count from reactants that lie apart, so crowding changes them. A rate is the constant times each reactant's coverage, and a landing's is for one site at its dose's pressure. The bonds and the prefactor are rev-vdW-DF2's, and the prefactor goes with the electronic barrier at 300 °C. The lists of fastest steps rank only scissions, chosen transfers and desorption, and not additions or most other reverse steps, which may be faster.", "cycle": {"simulation": "rev-vdW-DF2's at 400 °C", "outcome": "no growth of Mo, with solid MoO2 favoured", "route": "A closed route for one unit of film, which doesn't run at any useful rate. It's pieced together from the commonest steps in any of that simulation's cycles, with a preference for taking up a co-reactant and for ordinary by-products.", "net": {"reaction": "MoO2F2(g) + 3/2 HCHO(g) → Mo(s) + 3/2 CO2(g) + 1/2 H2O(g) + 2 HF(g)", "electronic energy, and free energy at 200, 300 and 400 °C with each gas at 1 bar, in eV": {"rev-vdW-DF2": [-0.1, -0.8, -0.96, -1.12], "r²SCAN+rVV10": [-0.19, -0.89, -1.05, -1.21], "optB88-vdW": [0.2, -0.5, -0.66, -0.82], "RPBE": [0.19, -0.5, -0.66, -0.83]}, "agreement": "The functionals agree on the sign at 300 °C, where they differ by up to 0.39 eV, or 47% of its mean size.", "by_other_methods": {"about": "Enthalpy at 298 K, partly from measurement. The gases and the solid's free atoms are in each method, in Gaussians, with rev-vdW-DF2's vibrations. The atoms condense by their elements' measured enthalpies of sublimation (CRC Handbook, 2000), and a compound forms from its elements in rev-vdW-DF2. It has no spin–orbit coupling, whose lowering of a heavy atom would put deposition further downhill. No rate or simulation uses it. Against the tabulated enthalpies of 12 reductions of gaseous halides and oxides by H₂, the mean absolute error was 0.46 eV (20% of the mean size) in ωB97M-V, 0.55 (23%) in ωB97M(2) and 0.35 (15%) in CCSD(T). So ωB97M-V missed our pass mark (0.5 eV and 15%). On the 26 reactions by which the slabs' methods were checked, the mean absolute error was 0.72 eV (21% of the mean size) in ωB97M-V, 0.85 (25%) in ωB97M(2) and 0.32 (9.4%) in CCSD(T). On the 3 that burn ligands, the mean absolute error was 1.68 eV (2.7% of the mean size) in ωB97M-V, 1.68 (2.7%) in ωB97M(2) and 0.32 (2.1%) in CCSD(T) (on the 1 that gave a value). No scored case had Rh or Ir.", "enthalpy_at_25_°C_eV": {"CCSD(T)": -1.45, "ωB97M-V": -1.75, "ωB97M(2)": -0.99}}}, "doses": [{"dose": "MoO2F2", "sum": "MoO2F2(g) → Mo(s) + 2 F* + 2 O*", "steps": [{"step": "MoO2F2(g) → MoO2F2*", "rev-vdW-DF2": [-4.05, 0.0, 3.8, 3.8, 3.7], "r²SCAN+rVV10": [-4.54, 0.0, 3.8, 3.8, 3.7], "optB88-vdW": [-4.08, 0.0, 3.8, 3.8, 3.7], "RPBE": [-2.51, 0.0, 3.8, 3.8, 3.7]}, {"step": "MoO2F2* → MoO2F* + F*", "rev-vdW-DF2": [-0.27, 0.45, 8.3, 9.2, 9.7], "r²SCAN+rVV10": [-0.36, 0.43, 8.5, 9.3, 9.9], "optB88-vdW": [-0.27, 0.42, 8.7, 9.4, 10.0], "RPBE": [-0.16, 0.48, 8.0, 8.9, 9.5], "bonds_at_the_saddle": "Mo–F 2.96 Å", "log10_prefactor": 13.1}, {"step": "MoO2F* → MoOF* + O*", "rev-vdW-DF2": [-0.43, 0.25, 10.0, 10.4, 10.8], "r²SCAN+rVV10": [-0.43, 0.22, 10.3, 10.7, 11.0], "optB88-vdW": [-0.46, 0.22, 10.3, 10.7, 11.0], "RPBE": [-0.49, 0.2, 10.5, 10.9, 11.1], "bonds_at_the_saddle": "Mo–O 2.97 Å", "log10_prefactor": 12.6}, {"step": "MoOF* → MoF* + O*", "rev-vdW-DF2": [-0.1, 0.67, 5.5, 6.8, 7.6], "r²SCAN+rVV10": [-0.15, 0.67, 5.6, 6.8, 7.7], "optB88-vdW": [-0.11, 0.65, 5.8, 7.0, 7.9], "RPBE": [-0.21, 0.56, 6.7, 7.7, 8.5], "bonds_at_the_saddle": "Mo–O 3.62 Å", "log10_prefactor": 12.7}, {"step": "MoF* → Mo* + F*", "rev-vdW-DF2": [0.16, 0.58, 6.5, 7.6, 8.3], "r²SCAN+rVV10": [0.12, 0.62, 6.1, 7.2, 8.0], "optB88-vdW": [0.13, 0.55, 6.8, 7.8, 8.5], "RPBE": [0.41, 0.72, 5.0, 6.3, 7.3], "bonds_at_the_saddle": "Mo–F 2.80 Å", "log10_prefactor": 12.7}, {"step": "Mo* → Mo(s)", "reaction_energy_eV": {"rev-vdW-DF2": -1.12, "r²SCAN+rVV10": -1.18, "optB88-vdW": -1.03, "RPBE": -0.99}}]}, {"dose": "HCHO", "sum": "3/2 HCHO(g) + 2 F* + 2 O* → 3/2 CO2(g) + 1/2 H2O(g) + 2 HF(g)", "steps": [{"step": "HCHO(g) → HCHO*", "times": "3/2", "rev-vdW-DF2": [-2.39, 0.0, 5.2, 5.1, 5.1], "r²SCAN+rVV10": [-2.68, 0.0, 5.2, 5.1, 5.1], "optB88-vdW": [-2.33, 0.0, 5.2, 5.1, 5.1], "RPBE": [-1.57, 0.0, 5.2, 5.1, 5.1]}, {"step": "HCHO* → HCO* + H*", "times": "3/2", "rev-vdW-DF2": [-0.46, 0.41, 9.9, 10.5, 10.9], "r²SCAN+rVV10": [-0.49, 0.43, 9.7, 10.3, 10.8], "optB88-vdW": [-0.44, 0.43, 9.6, 10.3, 10.7], "RPBE": [-0.42, 0.42, 9.8, 10.4, 10.8], "bonds_at_the_saddle": "C–H 1.62 Å", "log10_prefactor": 14.1}, {"step": "HCO* → CO* + H*", "times": "3/2", "rev-vdW-DF2": [-0.12, 0.67, 7.5, 8.6, 9.4], "r²SCAN+rVV10": [-0.16, 0.69, 7.3, 8.4, 9.2], "optB88-vdW": [-0.1, 0.7, 7.2, 8.3, 9.2], "RPBE": [-0.27, 0.53, 9.0, 9.8, 10.4], "bonds_at_the_saddle": "C–H 1.42 Å", "log10_prefactor": 14.5}, {"step": "CO* + O* → CO2*", "times": "3/2", "rev-vdW-DF2": [1.47, 1.74, -5.9, -2.7, -0.4], "r²SCAN+rVV10": [1.56, 1.86, -7.2, -3.8, -1.3], "optB88-vdW": [1.51, 1.76, -6.1, -2.8, -0.5], "RPBE": [1.58, 1.77, -6.2, -2.9, -0.6], "bonds_at_the_saddle": "C–O 1.66 Å", "log10_prefactor": 12.6}, {"step": "CO2* → CO2(g)", "times": "3/2", "rev-vdW-DF2": [1.55, 1.55, 0.1, 3.0, 5.0], "r²SCAN+rVV10": [1.77, 1.77, -2.2, 1.0, 3.3], "optB88-vdW": [1.54, 1.54, 0.2, 3.1, 5.1], "RPBE": [0.58, 0.58, 10.5, 11.6, 12.3], "log10_prefactor": 16.7}, {"step": "H* + O* → OH*", "times": "3", "rev-vdW-DF2": [1.12, 1.76, -4.9, -1.6, 0.7], "r²SCAN+rVV10": [1.17, 1.86, -5.9, -2.5, 0.0], "optB88-vdW": [1.12, 1.82, -5.4, -2.1, 0.3], "RPBE": [1.11, 1.74, -4.6, -1.4, 0.8], "bonds_at_the_saddle": "O–H 1.16 Å", "log10_prefactor": 13.9}, {"step": "OH* + F* → HF* + O*", "times": "2", "rev-vdW-DF2": [0.56, 0.56, 8.2, 9.0, 9.6], "r²SCAN+rVV10": [0.71, 0.71, 6.9, 7.9, 8.7], "optB88-vdW": [0.62, 0.62, 7.7, 8.6, 9.2], "RPBE": [0.35, 0.44, 9.2, 9.9, 10.3], "bonds_at_the_saddle": "F–H 1.14 Å, H–O 1.24 Å", "log10_prefactor": 13.9}, {"step": "2 OH* → H2O* + O*", "times": "1/2", "rev-vdW-DF2": [0.32, 0.55, 8.0, 8.9, 9.5], "r²SCAN+rVV10": [0.41, 0.61, 7.4, 8.4, 9.1], "optB88-vdW": [0.34, 0.58, 7.7, 8.6, 9.2], "RPBE": [0.06, 0.52, 8.4, 9.2, 9.7], "bonds_at_the_saddle": "O–H 1.19 Å, H–O 1.23 Å", "log10_prefactor": 13.7}, {"step": "H2O* → H2O(g)", "times": "1/2", "rev-vdW-DF2": [0.68, 0.68, 8.4, 9.4, 10.2], "r²SCAN+rVV10": [0.79, 0.79, 7.2, 8.5, 9.3], "optB88-vdW": [0.69, 0.69, 8.3, 9.4, 10.1], "RPBE": [0.29, 0.29, 12.5, 12.9, 13.1], "log10_prefactor": 15.4}, {"step": "HF* → HF(g)", "times": "2", "rev-vdW-DF2": [0.32, 0.32, 10.9, 11.4, 11.7], "r²SCAN+rVV10": [0.41, 0.41, 9.9, 10.6, 11.0], "optB88-vdW": [0.32, 0.32, 10.8, 11.3, 11.6], "RPBE": [0.05, 0.05, 13.0, 13.1, 13.1], "log10_prefactor": 14.2}]}]}, "competing_reactions": {"fastest_steps_of_each_reactant_and_ligand": {"MoO2F2*": [{"step": "MoO2F2* → MoOF2* + O*, with no saddle by assumption", "note": "Many starts of MoO2F2* fell apart as they relaxed on the learned potential PET-MAD, so the simulation lets it split and rejoin with no saddle, beside any path that has one. DFT didn't test that.", "reaction_energy_eV": {"rev-vdW-DF2": -0.38, "r²SCAN+rVV10": -0.44, "optB88-vdW": -0.4, "RPBE": -0.38}}, {"step": "MoO2F2* → MoOF2* + O*", "rev-vdW-DF2": [-0.38, 0.22, 10.5, 10.9, 11.2], "r²SCAN+rVV10": [-0.44, 0.19, 10.8, 11.2, 11.4], "optB88-vdW": [-0.4, 0.18, 10.9, 11.2, 11.4], "RPBE": [-0.38, 0.19, 10.8, 11.2, 11.4], "bonds_at_the_saddle": "Mo–O 2.65 Å", "log10_prefactor": 12.8}, {"step": "MoO2F2* → MoO2F* + F*", "values": "as above"}, {"step": "MoO2F2* → MoO2F2(g)", "rev-vdW-DF2": [4.05, 4.05, -24.8, -17.4, -12.2], "r²SCAN+rVV10": [4.54, 4.54, -30.0, -21.7, -15.9], "optB88-vdW": [4.08, 4.08, -25.1, -17.6, -12.4], "RPBE": [2.51, 2.51, -8.3, -3.8, -0.7], "log10_prefactor": 18.3}], "HCHO*": [{"step": "HCHO* → HCO* + H*", "values": "as above"}, {"step": "HCHO* → CH2* + O*", "rev-vdW-DF2": [-1.52, 0.41, 9.3, 10.0, 10.5], "r²SCAN+rVV10": [-1.65, 0.47, 8.7, 9.5, 10.1], "optB88-vdW": [-1.54, 0.39, 9.5, 10.1, 10.6], "RPBE": [-1.5, 0.42, 9.1, 9.9, 10.4], "bonds_at_the_saddle": "C–O 1.90 Å", "log10_prefactor": 13.6}, {"step": "HCHO* → HCHO(g)", "rev-vdW-DF2": [2.39, 2.39, -7.8, -3.4, -0.4], "r²SCAN+rVV10": [2.68, 2.68, -10.8, -5.9, -2.5], "optB88-vdW": [2.33, 2.33, -7.1, -2.9, 0.0], "RPBE": [1.57, 1.57, 1.0, 3.8, 5.8], "log10_prefactor": 17.6}]}, "the_precursor_alone": {"about": "One dose and purge of the precursor on the clean face at 400 °C, in rev-vdW-DF2's simulation.", "gases_given_off_less_taken_up_per_nm2": {"MoO2F2(g)": -9.6, "MoOF4(g)": 4.5, "MoOF3(g)": 0.37, "MoF5(g)": 0.014}, "left_on_each_nm2": {"O*": 14}, "doubt": "For its gases to leave at 400 °C, the model's crowding has to weaken their binding: MoOF4's by at least 1.1 eV and MoOF3's by at least 1.5 eV. On a real face they may stay, or react in another way.", "one_of_its_routes": "MoO2F2(g) → 1/2 Mo(s) + 1/2 MoOF4(g) + 3/2 O*", "steps": [{"step": "MoO2F2(g) → MoO2F2*", "values": "as above"}, {"step": "MoO2F2* → MoOF2* + O*, with no saddle by assumption", "values": "as above"}, {"step": "MoOF2* → MoF2* + O*", "times": "1/2", "rev-vdW-DF2": [-0.71, 0.24, 9.9, 10.3, 10.6], "r²SCAN+rVV10": [-0.76, 0.24, 9.9, 10.4, 10.7], "optB88-vdW": [-0.73, 0.22, 10.1, 10.5, 10.8], "RPBE": [-0.63, 0.23, 10.0, 10.4, 10.7], "bonds_at_the_saddle": "Mo–O 2.72 Å", "log10_prefactor": 12.4}, {"step": "MoF2* → MoF* + F*", "times": "1/2", "rev-vdW-DF2": [0.3, 0.93, 4.0, 5.7, 6.9], "r²SCAN+rVV10": [0.25, 0.94, 3.9, 5.6, 6.8], "optB88-vdW": [0.3, 0.93, 4.0, 5.7, 7.0], "RPBE": [0.15, 0.79, 5.5, 6.9, 8.0], "bonds_at_the_saddle": "Mo–F 2.29 Å", "log10_prefactor": 13.9}, {"step": "MoF* → Mo* + F*", "times": "1/2", "values": "as above"}, {"step": "MoOF2* + F* → MoOF3*", "times": "1/2", "rev-vdW-DF2": [0.16, 0.6, 5.6, 6.7, 7.5], "r²SCAN+rVV10": [0.23, 0.61, 5.5, 6.6, 7.5], "optB88-vdW": [0.16, 0.58, 5.9, 6.9, 7.7], "RPBE": [0.0, 0.64, 5.2, 6.4, 7.2], "bonds_at_the_saddle": "Mo–F 2.38 Å", "log10_prefactor": 12.0}, {"step": "MoOF3* + F* → MoOF4*, with no saddle by assumption", "times": "1/2", "note": "Many starts of MoOF4* fell apart as they relaxed on the learned potential PET-MAD, so the simulation lets it split and rejoin with no saddle, beside any path that has one. DFT didn't test that.", "reaction_energy_eV": {"rev-vdW-DF2": 0.59, "r²SCAN+rVV10": 0.57, "optB88-vdW": 0.61, "RPBE": 0.79}}, {"step": "MoOF4* → MoOF4(g)", "times": "1/2", "rev-vdW-DF2": [3.61, 3.61, -20.1, -13.5, -8.9], "r²SCAN+rVV10": [4.19, 4.19, -26.3, -18.6, -13.3], "optB88-vdW": [3.7, 3.7, -21.1, -14.4, -9.7], "RPBE": [2.01, 2.01, -3.1, 0.5, 3.0], "log10_prefactor": 18.2}, {"step": "Mo* → Mo(s)", "times": "1/2", "values": "as above"}]}, "by_thermodynamics": {"about": "Each reactant's most favourable overall reaction by itself or with the film, whatever its rate, among the calculated solids and this network's gases, by rev-vdW-DF2's free energy at 300 °C.", "MoO2F2": {"reaction": "1/4 Mo(s) + MoO2F2(g) → 3/4 MoO2(s) + 1/2 MoOF4(g)", "electronic energy, and free energy at 200, 300 and 400 °C with each gas at 1 bar, in eV": {"rev-vdW-DF2": [-1.27, -0.66, -0.54, -0.43], "r²SCAN+rVV10": [-1.52, -0.92, -0.8, -0.68], "optB88-vdW": [-1.39, -0.78, -0.66, -0.55], "RPBE": [-0.26, 0.34, 0.46, 0.58]}, "agreement": "The functionals disagree on the sign at 300 °C, where they differ by up to 1.26 eV, or 205% of its mean size."}, "HCHO": {"reaction": "5/2 Mo(s) + HCHO(g) → Mo2C(s) + 1/2 MoO2(s) + H2(g)", "electronic energy, and free energy at 200, 300 and 400 °C with each gas at 1 bar, in eV": {"rev-vdW-DF2": [-2.58, -2.44, -2.37, -2.32], "r²SCAN+rVV10": [-2.65, -2.51, -2.45, -2.39], "optB88-vdW": [-2.64, -2.5, -2.44, -2.39], "RPBE": [-1.71, -1.57, -1.51, -1.46]}, "agreement": "The functionals agree on the sign at 300 °C, where they differ by up to 0.94 eV, or 43% of its mean size."}}, "decomposition_in_the_gas": {"method": "Single points in Gaussian bases in our DFT code, on PBE0-D3(BJ) structures, for the single steps that a search with the learned potential OrbMol-v2 found likeliest. Saddles have transition-state theory's rates, and bonds that break without one a ceiling, from rejoining at every collision. The rates are for 10 Pa of the vapour in 100 Pa of N2, and are forward ones alone, so less is lost where the products rejoin. Surfaces, chains and routes of several steps aren't counted, and can be far faster. Against 5 measured rates of silanes' and aluminium alkyls' eliminations at high pressure, the rates were off by a mean factor of 18.1 in ωB97M-V, 19.8 in PBE0-D3(BJ) and 86.0 in r²SCAN-D4. As free-energy barriers, in ωB97M-V, 8 differences between them of over 0.2 eV (0.68 on average) were 29% off, and 100% had the right sign. So ωB97M-V missed our pass mark (tenfold, with differences under 50% off and 85% right in sign). No transition metal's rate was checked, nor the slowing at low pressure. These rates aren't in the simulation.", "MoO2F2": {"fastest_at_400_°C": "MoO2F2 → MoO2F + F", "log10 of a ceiling on the calculated channels' forward rate per second at 200, 300 and 400 °C": {"ωB97M-V": [-42.4, -32.4, -25.4], "PBE0-D3(BJ)": [-42.2, -32.2, -25.2], "r²SCAN-D4": [-44.9, -34.4, -27.0], "ωB97M(2)": [-42.9, -32.7, -25.7], "CCSD(T)": [-42.1, -32.1, -25.1]}}, "HCHO": {"fastest_at_400_°C": "HCHO → CO + H2", "log10 of the calculated channels' forward rate per second at 200, 300 and 400 °C": {"ωB97M-V": [-27.2, -20.6, -16.0], "PBE0-D3(BJ)": [-26.6, -20.1, -15.5], "r²SCAN-D4": [-25.1, -18.9, -14.5], "ωB97M(2)": [-28.1, -21.3, -16.5], "CCSD(T)": [-27.1, -20.5, -15.9]}}}}, "simulated_growth": {"about": "Simulated every 25 °C. Growth is the metal's atoms a nm² in the last cycle, and counts from 0.15. It's unlimited, as in chemical vapour deposition, if it's over 30 or if a dose of the precursor by itself still deposits over a quarter as much after 200 to 1,900 s of it, on the shared steps, which lack any traps or routes that this cycle's add. That deposit may then still be changing, by tenfold or more. What one reactant deposits otherwise is named at about that share, and etching is a net loss of the metal. Such rates assume an endless supply of gas. Self-limited growth needn't be saturated, since the cycle may clear the residues that stop a reactant by itself. A window is where growth is self-limited, the metal's share of the deposit is within 9 at.% of the film's, the precursor doesn't go on depositing with its residues, and no foreign solid is named. One is named only if it's favoured at the end of every dose (in unlimited growth, of the precursor's), among the elements and the incomplete set of compounds, nearly all binary, that were calculated. The face also has to hold over one atom a nm² of each of its foreign elements, even if only in whole ligands, so a solid may be favoured within a window too. Of several, the one that gains most for each of its atoms is named, though another may be more stable. All four functionals put every checked deposition from a halide, a carbonyl or RuO4 too far uphill, by about half of its enthalpy's mean size, so a lack of growth, or etching, may be false even where they agree.", "doubt": "Near or below the simulated amounts of O*, DFT's layers rebuild the face or react, so their saturation is unsure, and a real face may go on reacting.", "rev-vdW-DF2": {"outcomes": {"50 to 200 °C": "no growth of Mo, with solid C favoured", "225 to 650 °C": "no growth of Mo, with solid MoO2 favoured"}, "°C": [100, 150, 200, 250, 300, 350, 400], "Mo in a cycle": [0, 0, 0, 0, 0, 0, 0], "Mo from the precursor alone": [0, 0.013, 0, 0, 0, 0, 0], "at_400_°C_where_the_cycles_give_no_growth": {"left_on_each_nm2": {"O*": 14}}}, "r²SCAN+rVV10": {"outcomes": {"50 to 125 °C": "no growth of Mo, with solid C favoured", "150 to 650 °C": "no growth of Mo, with solid MoO2 favoured"}, "°C": [100, 150, 200, 250, 300, 350, 400], "Mo in a cycle": [0, 0, 0, 0, 0, 0, 0], "Mo from the precursor alone": [0, 0, 0.015, 0, 0, 0, 0], "at_400_°C_where_the_cycles_give_no_growth": {"left_on_each_nm2": {"O*": 14}}}, "optB88-vdW": {"outcomes": {"50 to 175 °C": "no growth of Mo, with solid C favoured", "200 to 650 °C": "no growth of Mo, with solid MoO2 favoured"}, "°C": [100, 150, 200, 250, 300, 350, 400], "Mo in a cycle": [0, 0, 0, 0, 0, 0, 0], "Mo from the precursor alone": [0, 0.007, 0.0098, 0, 0, 0, 0], "at_400_°C_where_the_cycles_give_no_growth": {"left_on_each_nm2": {"O*": 14}}}, "RPBE": {"outcomes": {"50 to 375 °C": "no growth of Mo, with solid C favoured", "400 to 525 °C": "no growth of Mo", "550 to 650 °C": "etching"}, "°C": [100, 150, 200, 250, 300, 350, 400], "Mo in a cycle": [0, 0, 0, 0, 0, 0, 0], "Mo from the precursor alone": [0.0082, 0, 0, 0, 0, 0, 0], "at_400_°C_where_the_cycles_give_no_growth": {"left_on_each_nm2": {"O*": 14, "C2*": 0.28, "C*": 0.16}}}, "rev-vdW-DF2, if every adsorbate crowds every other": {"50 to 150 °C": "no growth of Mo, with solid C favoured", "175 to 650 °C": "no growth of Mo, with solid MoO2 favoured"}, "rev-vdW-DF2, if a metal atom can join or leave the film with one halogen, as at a kink": {"50 to 150 °C": "no growth of Mo, with solid C favoured", "175 to 650 °C": "no growth of Mo, with solid MoO2 favoured"}}, "one_simulated_cycle": {"about": "Cycle 100 of rev-vdW-DF2's simulation at 400 °C, on each nm². Only the largest amounts are given.", "doses": [{"dose": "MoO2F2", "gases_given_off_less_taken_up": {}, "left_after_its_purge": {"O*": 14}}, {"dose": "HCHO", "gases_given_off_less_taken_up": {"HCHO(g)": -530, "H2(g)": 530, "CO(g)": 530}, "left_after_its_purge": {"O*": 14}}]}, "simulated_window_up_to_400_°C": {"rev-vdW-DF2": "none", "r²SCAN+rVV10": "none", "optB88-vdW": "none", "RPBE": "none", "agreement": "No functional has one.", "rev-vdW-DF2, if every adsorbate crowds every other": "none", "rev-vdW-DF2, if a metal atom can join or leave the film with one halogen, as at a kink": "none"}}